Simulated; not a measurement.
{"about": "The threshold displacement energy is the least kinetic energy that one atom of a crystal has to be given for a defect to be left behind. It decides which ions and electrons damage the crystal in plasma etching, ion implantation and electron microscopy, and it depends strongly on the direction of the kick.", "case": "B, bonded to 4 N, in BN (zinc blende structure), kicked in one direction (random direction 4, along [0.34 0.92 −1], 49° from pointing at a bonded neighbour)", "series": ["Displacing B, bonded to 4 N, in BN (zinc blende structure), as the kick's direction (indexed in cubic axes) changes", "Displacing an atom A, bonded to 4 X, in crystals AX of the zinc blende structure, with the kick's direction fixed (random direction 4, along [0.34 0.92 −1], 49° from pointing at a bonded neighbour), as the crystal changes"], "method": "Born–Oppenheimer molecular dynamics in r²SCAN, in VASP (plane waves to 400 eV, the PAW files B_GW, N_GW_new, the Γ point alone, no spin, and Gaussian smearing of 0.1 eV), in a cell of 184 atoms at the lattice constants of r²SCAN. One atom of the relaxed crystal is given the kick, and our own velocity Verlet integrator moves the atoms on VASP's forces. Friction on the half of the atoms that lie farthest from the kick stands in for the rest of the crystal. A trajectory ends once every atom is back on a site of its own element, though not necessarily its first one, or once the damage has stopped changing. What is left is then relaxed, and counts as damage if an atom is still out of place and the cell lies over 0.5 eV above the perfect one. The kick is raised in strides of 20%, or more while no atom gets far, and the first stride that leaves damage is halved. Where an atom first went over 1.8 bonds and came back, at under two thirds of the threshold, the kicks 9.5% on either side are tried too.", "limits": "The nuclei are classical and start at rest, with no thermal or zero-point motion, which would blur the threshold. The electrons stay in their lowest state without spin, so excited states and doping play no part. The cell as a whole is neutral, though a vacancy and an interstitial in it can take opposite charges. Damage counts as lasting if it's still there at the end, however small the barrier to its healing, so much of it may not survive at room temperature. A stronger kick doesn't always leave more damage, and a narrow window of damage can be missed between the kicks that were tried, or below them.", "tests_of_the_method": "The cell's size, the friction and the rules for ending a trajectory were tested without DFT, on 180 thresholds in eight classical models of Si, diamond, SiC, GaN, CdTe, quartz and MgO, against longer runs in cells of about 4,000 atoms with no friction, and with the damage relaxed in both. Of the thresholds for any damage, 60% were the same and 86% within 20%, but 8% differed by over a factor of 1.5, and those for a vacancy and an interstitial did about as well. In the same models a search in steps of 9.5% found a lower window of damage in a tenth of the cases, a median 30% lower. The PAW files' errors at short range are from two free atoms' energy in r²SCAN, in VASP at 400 eV, less that with all electrons, in PySCF. Of 24 relaxed vacancy–interstitial pairs that were drawn at random (in Al2O3, AlN, GaAs, Ge, MgO, Si3N4, SiC, SiGe, SiO2), and run for 0.5 ps at about 250 K, 24 lasted. ", "lab_check": "In tetrahedral semiconductors this method passed its check against measurements. It sets r²SCAN's least threshold for a vacancy and an interstitial, over 10 to 16 directions, against one study's least threshold for each atom, as measured by irradiation with electrons: Si in Si, 10.4 against 12.9 eV (−19%, Loferski and Rappaport, Phys. Rev. 111, 432 (1958)); Ge in Ge, 9.52 against 14.5 eV (−34%, Loferski and Rappaport, Phys. Rev. 111, 432 (1958)); C in diamond, 31.1 against 35 eV (−11%, Phys. Rev. B 14, 3690 (1976)); C in SiC (3C), 18 against 21 eV (−14%, Limoge, C. R. Physique 9, 370 (2008)); As in GaAs, 10.4 against 10 eV (+4%, Barry et al., IEEE Trans. Nucl. Sci. 37, 1726 (1990)); P in InP, 10.4 against 8 eV (+30%, Massarani and Bourgoin, Phys. Rev. B 34, 2470 (1986)); Ga in GaN, 23.7 against 19 eV (+25%, IEEE Trans. Nucl. Sci. (2002)). The median error is 19%, against a pass mark of 25%. Of the 13 pairs whose measured values differ by a factor of 1.5 or more, 11 are in the right order, against a mark of 80%, and the error in their log ratios is 32% of those ratios' size, against a mark of 50%. Our rule for an empty site was changed after InP's first results had been seen. That is 7 of the 14 atoms that were planned, and the rest were left out for their cost and their little use in chips. Indium in InP wasn't among them, as its two measurements disagree (3 to 4 eV, and 6.7), but our 10.4 eV is at least 55% over both, and with 6.7 the pairs' order would just miss its mark. Our damage may be among any element and has to last only a picosecond or less, whereas a measurement is put down to one element, and sees only defects that last far longer.", "crystal_in_r²SCAN": {"name": "BN (zinc blende structure)", "axes_in_which_directions_are_indexed_Å": {"a": [3.609, 0.0, 0.0], "b": [0.0, 3.609, 0.0], "c": [0.0, 0.0, 3.609]}, "volume_per_atom_Å³": 5.88, "masses_Da": {"B": 10.81, "N": 14.01}, "shortest_distance_between_the_supercell's_images_Å": 11.1, "the_struck_atom's_bonds_Å": {"N": [1.56, 1.56, 1.56, 1.56]}, "the_struck_atom's_Bader_charge": 2.19, "mean_Bader_charges": {"B": 2.19, "N": -2.19}}, "direction": {"name": "random direction 4, along [0.34 0.92 −1], 49° from pointing at a bonded neighbour", "unit_vector": [0.245, 0.656, -0.714], "atoms_near_its_line": [{"element": "N", "ahead_Å": 0.17, "aside_Å": 1.55}, {"element": "N", "ahead_Å": 0.27, "aside_Å": 1.54}, {"element": "N", "ahead_Å": 1.02, "aside_Å": 1.19}, {"element": "B", "ahead_Å": 2.47, "aside_Å": 0.63}, {"element": "N", "ahead_Å": 2.64, "aside_Å": 1.41}, {"element": "N", "ahead_Å": 2.75, "aside_Å": 1.19}, {"element": "B", "ahead_Å": 4.2, "aside_Å": 1.37}, {"element": "B", "ahead_Å": 4.94, "aside_Å": 1.27}]}, "threshold_displacement_energy_in_r²SCAN": {"for_any_lasting_damage": {"eV": 70.8, "between_eV": [67.5, 74.0]}, "for_a_vacancy_and_an_interstitial": {"eV": 70.8, "between_eV": [67.5, 74.0]}, "about": "Each is the middle of the two kicks that it lies between. The second needs an empty site: one that is left over when as many sites as possible are each given an atom of their own, within 0.8 of their shortest bond, or 0.65 for an atom of another element that has a nearer site. The second is usually sought up to three times the first, or 153 eV. The first also counts switched bonds and swapped atoms, if they cost over 0.5 eV. Either counts damage among any of the crystal's elements, and not only the struck one."}, "kicks_tried_in_r²SCAN": [{"kick_eV": 11.9, "outcome": "no damage: the crystal healed", "farthest_move_of_the_struck_atom_Å": 1.31, "most_kinetic_energy_of_another_atom_eV": 1.6, "fs": 64, "steps": 46, "drift_in_energy_as_percent_of_the_kick": 0.4}, {"kick_eV": 14.3, "outcome": "no damage: the crystal healed", "farthest_move_of_the_struck_atom_Å": 1.51, "most_kinetic_energy_of_another_atom_eV": 1.7, "fs": 66, "steps": 50, "drift_in_energy_as_percent_of_the_kick": 0.2}, {"kick_eV": 17.2, "outcome": "no damage: the crystal healed", "farthest_move_of_the_struck_atom_Å": 1.76, "most_kinetic_energy_of_another_atom_eV": 2.4, "fs": 60, "steps": 49, "drift_in_energy_as_percent_of_the_kick": 0.0}, {"kick_eV": 20.6, "outcome": "no damage: the crystal healed", "farthest_move_of_the_struck_atom_Å": 2.18, "most_kinetic_energy_of_another_atom_eV": 3.1, "fs": 92, "steps": 67, "drift_in_energy_as_percent_of_the_kick": -0.1}, {"kick_eV": 22.6, "outcome": "no damage: the crystal healed", "farthest_move_of_the_struck_atom_Å": 2.57, "most_kinetic_energy_of_another_atom_eV": 3.3, "fs": 120, "steps": 80, "drift_in_energy_as_percent_of_the_kick": -0.3}, {"kick_eV": 24.8, "outcome": "no damage: the crystal healed", "farthest_move_of_the_struck_atom_Å": 3.14, "most_kinetic_energy_of_another_atom_eV": 2.4, "fs": 170, "steps": 98, "drift_in_energy_as_percent_of_the_kick": -0.6}, {"kick_eV": 27.1, "outcome": "no damage: the crystal healed", "farthest_move_of_the_struck_atom_Å": 3.32, "most_kinetic_energy_of_another_atom_eV": 3.3, "fs": 179, "steps": 104, "drift_in_energy_as_percent_of_the_kick": -0.8}, {"kick_eV": 29.7, "outcome": "no damage: the crystal healed", "farthest_move_of_the_struck_atom_Å": 3.43, "most_kinetic_energy_of_another_atom_eV": 3.8, "fs": 157, "steps": 101, "drift_in_energy_as_percent_of_the_kick": -0.5}, {"kick_eV": 35.7, "outcome": "no damage: the crystal healed", "farthest_move_of_the_struck_atom_Å": 3.56, "most_kinetic_energy_of_another_atom_eV": 4.6, "fs": 116, "steps": 92, "drift_in_energy_as_percent_of_the_kick": -0.4}, {"kick_eV": 42.8, "outcome": "no damage: the crystal healed", "farthest_move_of_the_struck_atom_Å": 3.66, "most_kinetic_energy_of_another_atom_eV": 6.1, "fs": 99, "steps": 94, "drift_in_energy_as_percent_of_the_kick": -0.4}, {"kick_eV": 51.4, "outcome": "no damage: the crystal healed", "farthest_move_of_the_struck_atom_Å": 3.74, "most_kinetic_energy_of_another_atom_eV": 8.0, "fs": 89, "steps": 97, "drift_in_energy_as_percent_of_the_kick": -0.3}, {"kick_eV": 61.6, "outcome": "no damage: the crystal healed", "farthest_move_of_the_struck_atom_Å": 3.82, "most_kinetic_energy_of_another_atom_eV": 13.8, "fs": 85, "steps": 101, "drift_in_energy_as_percent_of_the_kick": -0.4}, {"kick_eV": 67.5, "outcome": "no damage: the crystal healed", "farthest_move_of_the_struck_atom_Å": 3.87, "most_kinetic_energy_of_another_atom_eV": 17.6, "fs": 110, "steps": 121, "drift_in_energy_as_percent_of_the_kick": -0.4}, {"kick_eV": 74.0, "outcome": "damage (empty sites: 1 B; atoms between sites or sharing one: 1 B)", "farthest_move_of_the_struck_atom_Å": 3.93, "most_kinetic_energy_of_another_atom_eV": 22.5, "stored_energy_eV": 14.16, "fs": 231, "steps": 172, "drift_in_energy_as_percent_of_the_kick": -0.6}], "course_of_the_weakest_damaging_kick_in_r²SCAN": {"kick_eV": 74.0, "columns": ["fs", "the struck atom's distance from its site, Å", "its kinetic energy, eV", "the cell's potential energy, eV"], "rows": [[2.17, 0.78, 67.3, 6.65], [3.13, 1.1, 63.2, 10.5], [4.45, 1.53, 55.56, 17.32], [6.97, 2.23, 37.17, 25.45], [10.0, 2.94, 34.94, 27.84], [15.13, 3.91, 1.96, 43.29], [22.65, 3.6, 1.63, 46.32], [34.66, 3.02, 0.64, 53.49], [51.6, 2.91, 0.44, 38.84], [75.95, 3.12, 0.36, 43.78], [115.38, 3.03, 0.66, 35.66], [171.25, 2.83, 0.28, 29.48]], "highest_potential_energy": {"eV": 55.78, "as_percent_of_the_kick": 75, "fs": 31.8, "the_struck_atom's_distance_from_its_site_Å": 3.12}, "most_kinetic_energy_of_another_atom": {"element": "N", "eV": 22.5, "fs": 17.0}, "closest_approaches_Å": {"B–B": 1.03, "B–N": 0.87, "N–N": 1.74}, "error_of_the_PAW_files_for_two_free_atoms_that_close_as_percent_of_the_kick": {"B–B": 0.2, "B–N": 0.2}}, "what_it_leaves_in_r²SCAN": {"kick_eV": 74.0, "the_struck_atom_ends": "between sites, 3.0 Å from its start", "empty_sites": [{"element": "B", "from_the_struck_atom's_site_Å": 0.0}], "atoms_out_of_place": 1, "those_atoms": [{"atom": "the struck B (number 0)", "moved_Å": 2.99, "nearest_site": "N", "from_that_site_Å": 1.52, "from_the_nearest_empty_site_or_its_periodic_image_Å": 2.99, "neighbours_Å": [["N", 1.49], ["N", 1.49], ["N", 1.5], ["N", 1.63], ["B", 1.96], ["B", 1.96], ["B", 1.96], ["B", 2.0]]}], "atoms_that_took_a_like_atom's_site": 0, "stored_energy_eV": 14.16, "stored_as_percent_of_the_kick": 19}, "energies_by_method": {"about": "Single points in VASP, without spin, on the r²SCAN structures from the kick of 74.0 eV, each less the perfect cell's energy in the same method. They show how far the methods agree on the energies behind the threshold, and aren't thresholds themselves.", "potential_energy_of_its_highest_frame": {"r²SCAN": {"eV": 55.78}, "PBEsol": {"eV": 53.43, "percent_over_r²SCAN": -4.2}, "RPBE": {"eV": 54.14, "percent_over_r²SCAN": -2.9}, "HSE06": {"eV": 56.44, "percent_over_r²SCAN": 1.2}, "with_other_settings": {"r²SCAN on four k-points": {"eV": 55.83, "percent_over_r²SCAN": 0.1}}, "the_methods_agree_on_its_sign": true}, "energy_stored_in_the_relaxed_damage": {"r²SCAN": {"eV": 14.16}, "PBEsol": {"eV": 14.04, "percent_over_r²SCAN": -0.8}, "RPBE": {"eV": 14.09, "percent_over_r²SCAN": -0.5}, "HSE06": {"eV": 14.42, "percent_over_r²SCAN": 1.8}, "with_other_settings": {"r²SCAN on four k-points": {"eV": 14.17, "percent_over_r²SCAN": 0.1}}, "the_methods_agree_on_its_sign": true}, "spin": "In r²SCAN, a start from parallel moments on the atoms around the damage finds no lower state with spin."}, "projectiles_from_r²SCAN's_threshold_for_any_damage": {"about": "The least energy with which each could hand a free atom of this element 70.8 eV, in one head-on collision. These aren't a real ion's thresholds: it loses energy on its way in and pushes on several atoms at once, but in a compound can hand on more by way of another element's atom.", "ions_eV": {"H": 227.0, "He": 89.8, "B": 70.8, "F": 76.6, "Ar": 106.0, "As": 161.0, "Xe": 252.0}, "electron_keV": 275.0}, "repeats": [{"method": "RPBE in place of r²SCAN, at its own lattice constants", "about": "Its search began at the main one's two deciding kicks, and has the same steps of 9.5%, so a smaller change may not show. Even two runs of one kick with the same settings can end differently, as tiny differences grow, so a change needn't come from what was altered.", "threshold_for_any_lasting_damage_eV": 64.5, "percent_over_the_main_one": -9, "kicks_that_left_no_damage_eV": [56.3, 61.6], "kicks_that_left_damage_eV": [67.5, 74.0]}], "structures": {"about": "Lengths are in Å, positions are Cartesian, and atoms are counted from 0.", "primitive_cell": {"symbols": ["B", "N"], "cell": [[0.0, 1.8044, 1.8044], [1.8044, 0.0, 1.8044], [1.8044, 1.8044, 0.0]], "positions": [[0.0, 0.0, 0.0], [0.9022, 0.9022, 0.9022]]}, "struck_atom_of_the_primitive_cell": 0, "supercell_in_primitive_vectors": [[5, -2, -3], [3, 3, -2], [4, -2, 2]], "struck_atom_of_the_supercell": {"number": 0, "starts_at": [0.0, 0.0, 0.0]}, "supercell_after_the_kick_of_74.0_eV": {"symbols": ["B", "N", "B", "N", "B", "N", "B", "N", "B", "N", "B", "N", "B", "N", "B", "N", "B", "N", "B", "N", "B", "N", "B", "N", "B", "N", "B", "N", "B", "N", "B", "N", "B", "N", "B", "N", "B", "N", "B", "N", "B", "N", "B", "N", "B", "N", "B", "N", "B", "N", "B", "N", "B", "N", "B", "N", "B", "N", "B", "N", "B", "N", "B", "N", "B", "N", "B", "N", "B", "N", "B", "N", "B", "N", "B", "N", "B", "N", "B", "N", "B", "N", "B", "N", "B", "N", "B", "N", "B", "N", "B", "N", "B", "N", "B", "N", "B", "N", "B", "N", "B", "N", "B", "N", "B", "N", "B", "N", "B", "N", "B", "N", "B", "N", "B", "N", "B", "N", "B", "N", "B", "N", "B", "N", "B", "N", "B", "N", "B", "N", "B", "N", "B", "N", "B", "N", "B", "N", "B", "N", "B", "N", "B", "N", "B", "N", "B", "N", "B", "N", "B", "N", "B", "N", "B", "N", "B", "N", "B", "N", "B", "N", "B", "N", "B", "N", "B", "N", "B", "N", "B", "N", "B", "N", "B", "N", "B", "N", "B", "N", "B", "N", "B", "N"], "cell": [[-9.0221, 3.6089, 5.4133], [1.8044, 1.8044, 10.8266], [0.0, 10.8266, 3.6089]], "positions": [[1.73, 1.73, -1.73], [0.97, 0.97, 1.01], [0.02, 1.77, 1.8], [0.9, 2.73, 2.74], [-0.01, 5.42, 1.82], [0.9, 6.31, 2.71], [-1.79, 1.79, 3.6], [-0.9, 2.71, 4.51], [0.0, 3.61, 3.62], [0.9, 4.52, 4.52], [-0.01, 1.8, 5.41], [0.9, 2.71, 6.32], [-3.59, 3.59, 3.61], [-2.71, 4.51, 4.51], [-1.8, 5.42, 3.61], [-0.9, 6.32, 4.51], [0.0, 7.23, 3.61], [0.9, 8.12, 4.51], [-1.81, 3.6, 5.41], [-0.91, 4.51, 6.31], [-0.01, 5.42, 5.41], [0.9, 6.32, 6.31], [-0.03, 3.61, 7.21], [0.88, 4.54, 8.09], [-5.39, 3.55, 5.46], [-4.52, 4.51, 6.32], [-3.6, 5.4, 5.43], [-2.71, 6.31, 6.32], [-1.81, 7.22, 5.42], [-0.91, 8.1, 6.34], [-0.04, 9.06, 5.38], [0.9, 9.93, 6.32], [-3.61, 3.6, 7.22], [-2.72, 4.51, 8.12], [-1.81, 5.41, 7.22], [-0.91, 6.32, 8.13], [-0.02, 7.22, 7.22], [0.9, 8.12, 8.12], [-1.81, 3.61, 9.02], [-0.93, 4.54, 9.92], [-0.04, 5.43, 9.03], [0.9, 6.31, 9.93], [0.01, 3.58, 10.81], [0.91, 4.51, 11.73], [-7.23, 5.4, 5.64], [-6.29, 6.34, 6.34], [-5.4, 7.22, 5.43], [-4.51, 8.11, 6.32], [-3.6, 9.02, 5.42], [-2.72, 9.91, 6.33], [-1.77, 10.79, 5.38], [-0.9, 11.72, 6.32], [-7.25, 3.63, 7.21], [-6.29, 4.51, 8.15], [-5.41, 5.41, 7.25], [-4.51, 6.32, 8.13], [-3.61, 7.22, 7.22], [-2.71, 8.12, 8.13], [-1.81, 9.02, 7.21], [-0.9, 9.92, 8.12], [0.0, 10.82, 7.2], [0.9, 11.73, 8.12], [-5.41, 3.61, 9.03], [-4.51, 4.51, 9.93], [-3.61, 5.41, 9.03], [-2.71, 6.33, 9.93], [-1.81, 7.22, 9.02], [-0.9, 8.12, 9.93], [-0.01, 9.03, 9.02], [0.9, 9.92, 9.92], [-3.6, 3.6, 10.82], [-2.7, 4.51, 11.73], [-1.81, 5.42, 10.82], [-0.9, 6.32, 11.73], [0.0, 7.23, 10.83], [0.9, 8.12, 11.73], [-1.79, 3.59, 12.62], [-0.9, 4.5, 13.53], [0.0, 5.41, 12.63], [0.9, 6.32, 13.54], [-7.22, 7.23, 7.25], [-6.31, 8.13, 8.13], [-5.41, 9.02, 7.22], [-4.51, 9.91, 8.13], [-3.6, 10.81, 7.22], [-2.71, 11.72, 8.12], [-7.22, 5.41, 9.03], [-6.31, 6.32, 9.93], [-5.41, 7.22, 9.03], [-4.51, 8.12, 9.93], [-3.61, 9.02, 9.02], [-2.7, 9.92, 9.93], [-1.8, 10.82, 9.02], [-0.9, 11.73, 9.92], [-5.42, 5.4, 10.82], [-4.51, 6.31, 11.72], [-3.6, 7.23, 10.81], [-2.71, 8.13, 11.74], [-1.79, 9.04, 10.82], [-0.9, 9.93, 11.73], [0.0, 10.83, 10.83], [0.91, 11.73, 11.73], [-3.59, 5.4, 12.62], [-2.69, 6.31, 13.53], [-1.78, 7.22, 12.63], [-0.9, 8.12, 13.53], [0.01, 9.04, 12.64], [0.91, 9.92, 13.54], [-7.21, 10.82, 7.21], [-6.29, 11.7, 8.12], [-5.4, 12.59, 7.22], [-4.51, 13.53, 8.12], [-7.22, 9.03, 9.03], [-6.31, 9.93, 9.93], [-5.41, 10.82, 9.02], [-4.51, 11.72, 9.93], [-3.6, 12.62, 9.02], [-2.72, 13.53, 9.92], [-7.23, 7.22, 10.82], [-6.32, 8.13, 11.72], [-5.42, 9.03, 10.81], [-4.51, 9.92, 11.73], [-3.6, 10.84, 10.82], [-2.71, 11.73, 11.73], [-1.81, 12.64, 10.82], [-0.93, 13.54, 11.7], [-7.27, 5.36, 12.6], [-6.29, 6.34, 13.54], [-5.42, 7.21, 12.51], [-4.55, 8.08, 13.57], [-3.56, 9.07, 12.59], [-2.71, 9.92, 13.53], [-1.78, 10.85, 12.63], [-0.9, 11.73, 13.53], [0.01, 12.65, 12.66], [0.8, 13.61, 13.46], [-5.42, 5.18, 14.45], [-4.52, 6.33, 15.31], [-3.49, 7.21, 14.44], [-2.7, 8.11, 15.34], [-1.78, 9.03, 14.44], [-0.92, 9.9, 15.34], [0.04, 10.87, 14.47], [0.83, 11.66, 15.41], [-7.25, 12.63, 9.0], [-6.32, 13.53, 9.92], [-7.23, 10.84, 10.82], [-6.32, 11.73, 11.73], [-5.42, 12.63, 10.82], [-4.51, 13.53, 11.73], [-7.24, 9.04, 12.62], [-6.32, 9.94, 13.53], [-5.41, 10.85, 12.62], [-4.51, 11.73, 13.53], [-3.6, 12.64, 12.63], [-2.71, 13.53, 13.53], [-7.44, 7.21, 14.44], [-6.29, 8.11, 15.31], [-5.42, 9.14, 14.44], [-4.51, 9.94, 15.34], [-3.6, 10.84, 14.43], [-2.7, 11.72, 15.33], [-1.79, 12.63, 14.43], [-0.9, 13.53, 15.33], [-7.23, 12.64, 12.62], [-6.32, 13.53, 13.54], [-7.23, 10.84, 14.44], [-6.32, 11.72, 15.33], [-5.41, 12.63, 14.43], [-4.51, 13.52, 15.33], [-7.27, 9.05, 16.29], [-6.32, 9.92, 17.14], [-5.42, 10.84, 16.25], [-4.51, 11.72, 17.14], [-3.6, 12.62, 16.24], [-2.7, 13.52, 17.14], [-7.23, 14.43, 14.43], [-6.32, 15.34, 15.34], [-7.22, 12.63, 16.24], [-6.31, 13.5, 17.12], [-5.41, 14.4, 16.23], [-4.48, 15.31, 17.11], [-7.19, 14.44, 18.07], [-6.24, 15.23, 18.87]]}}, "run_times": ["r²SCAN relaxation of the crystal's own cell in VASP (2 atoms): 31 s on 16 vCPUs (AMD EPYC).", "r²SCAN relaxation in VASP (184 atoms): 177 s on 32 vCPUs (Intel Xeon).", "a leg of a r²SCAN trajectory in VASP, 16 runs (184 atoms): 371 to 3,647 s each on 32 vCPUs (AMD EPYC, Intel Xeon).", "r²SCAN relaxation after a trajectory, in VASP (184 atoms): 334 s on 32 vCPUs (AMD EPYC).", "single points in VASP (r²SCAN, PBEsol, RPBE), 3 runs (184 atoms): 93 to 125 s each on 32 vCPUs (AMD EPYC, Intel Xeon).", "single point in VASP (r²SCAN), 4 runs (184 atoms): 130 to 225 s each on 32 vCPUs (AMD EPYC, Intel Xeon).", "single points in VASP (r²SCAN, HSE06), 3 runs (184 atoms): 479 to 957 s each on 32 vCPUs (AMD EPYC, Intel Xeon).", "r²SCAN single point in VASP, with Bader's charges by critic2 (184 atoms): 85 s on 32 vCPUs (AMD EPYC).", "RPBE relaxation of the crystal's own cell in VASP (2 atoms): 19 s on 16 vCPUs (Intel Xeon).", "RPBE relaxation in VASP (184 atoms): 83 s on 32 vCPUs (AMD EPYC).", "a leg of a RPBE trajectory in VASP, 4 runs (184 atoms): 1,156 to 2,211 s each on 32 vCPUs (AMD EPYC, Intel Xeon).", "RPBE relaxation after a trajectory, in VASP, 2 runs (184 atoms): 185 to 237 s each on 32 vCPUs (AMD EPYC, Intel Xeon)."]}